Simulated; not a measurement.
{"formula": "SrCa2P2", "space_group": "P-3m1", "property": "point defect", "of": {"defect": "La on Ca's site"}, "method": {"name": "HSE06 supercell at one k-point, with the atoms held where r²SCAN+rVV10 left them after a search in PBEsol, and corrected for its size", "program": "VASP 6.6.1, with our DFT code for the band gap and the permittivities, and pydefect 0.10.1 for the correction"}, "notes": ["Charges from +1 to −1 were calculated, in a supercell of 50 atoms whose images lie 11.0 Å apart. There, at one mean-value k-point, away from Γ, VASP relaxed eight defect structures with PBEsol, and then, with r²SCAN+rVV10, the best at each charge that the defect held. A relaxation stops, often at its first step in the second functional, once it is predicted to gain under 4 meV more in the first or 8 meV in the second, and that gain is counted. One that runs out of steps may have up to 50 meV left. The size correction (after Kumagai and Oba) uses a static permittivity of 12.0 to 14.9 by axis.", "Only the nearest neighbours are listed, so longer bonds may be left out.", "The remaining notes are on the crystal's structure and ground state.", "The gap in r²SCAN+rVV10 is typically 20 to 30% too narrow, by our tests."], "caution": "Some of these results are doubtful; see the notes after them.", "structure": {"cell": {"a": 4.689, "c": 7.435}, "sites": [["Sr", "1a", 0, 0, 0], ["Ca", "2d", "1/3", "2/3", 0.3532], ["P", "2d", "1/3", "2/3", 0.7555]], "relaxed_in": "r²SCAN+rVV10", "starting_structure": "a calculated one from the Alexandria database"}, "values": {"host_band_gap_eV": 2.32, "stable_charges": [1, 0], "transition_levels": [{"charges": "+1/0", "above_valence_band_eV": null, "below_conduction_band_eV": null}]}, "ground_state": {"method": "r²SCAN+rVV10", "program": "our DFT code", "energy_above_hull_meV_per_atom": 0, "magnetic_order": "none"}, "notes_on_the_results": {"notes": ["VASP then ran HSE06 on three of the defect's structures and on the perfect cell, with the atoms held. Those are the states that were stable in r²SCAN or might become so, with any other spin that lay lowest in PBEsol but that neither of the two could hold, and the hybrid hasn't tested any other charge. The valence-band top is the perfect cell's highest level, moved by r²SCAN's step from its k-point to the true top, and the gap of 2.3 eV is HSE06's by our DFT code.", "A carrier that is widely spread in r²SCAN isn't shown to be localised in the hybrid. In so small a cell its exchange with itself and the size correction then make its level too deep, so that isn't settled.", "As the Fermi level rises through the gap, the defect's charge goes from +1 to 0. (+1/0) isn't settled, and came out 2.12 eV above the valence-band top and 0.21 eV below the conduction-band bottom. No negative state was found to be stable in the gap (though the crossing (0/−1) lies only 0.16 eV inside the conduction band).", "Counting from the valence-band top, the study from r²SCAN+rVV10's energies, in the same gap, has (+1/0) not settled.", "At a charge of +1, it has 4 P at 2.83 to 2.95 Å, where Ca had 4 P at 2.83 to 2.99 Å. At a charge of 0, with one unpaired electron, it has 4 P at 2.84 to 3.02 Å and 1 Ca at 3.46 Å, where Ca had 4 P at 2.83 to 2.99 Å and 1 Ca at 3.48 Å.", "At a charge of 0 the structure wasn't relaxed in the hybrid, and may spread the electron too far in so polar a crystal, so its level may be deeper.", "Where La has a partly filled d or f shell, its levels are less sure, since its structures and spins come from semilocal functionals, and a hybrid too can misplace such a shell. At a charge of −1 the extra electrons spread widely from each of the search's usual starting structures that settled in PBEsol, whose conduction band lies too low. So three distorted starting structures were relaxed again at a k-point where that band lies 0.22 eV higher. None gave a settled structure with those electrons localised in the gap. A DX centre isn't ruled out."], "on_the_method": {"known_error": "Twenty donors' levels were 0.13 eV from measured ones on average, but the eight deeper than 0.1 eV were 0.3 off and the worst 1.2."}}, "run_times": {"this_property": ["Our DFT code, r²SCAN single point, 2 runs (5 atoms): 5 s (75 k-points) and 7 s (320 k-points) on 4 vCPUs (AMD EPYC).", "Our DFT code, r²SCAN single point with band energies, 2 runs (5 atoms, 75 k-points): 5 s (bands at 21 k-points) and 9 s (bands at 68 k-points) on 4 vCPUs (AMD EPYC).", "Our DFT code, HSE06 single point with band energies (5 atoms, 75 k-points, bands at 4 k-points): 29 s on 16 vCPUs (AMD EPYC).", "Our DFT code, r²SCAN single point with band energies (5 atoms, 144 k-points, bands at 4 k-points): 7 s on 4 vCPUs (AMD EPYC).", "Our DFT code, r²SCAN DFPT Γ-point phonons, permittivity and Born charges with their ground state (5 atoms, 144 k-points, further k-points of its own for the field's response): 12 s on 16 vCPUs (AMD EPYC).", "pydefect, finite-size charge corrections, 17 runs: 2 to 3 s each on 4 vCPUs (AMD EPYC), summing to 36 s.", "Its runs, timed or not, include those on the perfect crystal, and the semilocal search for the defect's structures."]}}